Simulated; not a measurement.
{"formula": "Ti2CrNiRh2Al2", "space_group": "P-4m2", "property": "magnetocrystalline anisotropy and orbital moments", "method": {"name": "r²SCAN with spin–orbit coupling, in the projected form, by second variation, summed by tetrahedra", "program": "dft", "known_error": "On 20 ferromagnetic metals in our tests, given their measured structures and orders, it had the measured easy direction for 16 and the anisotropy constant within a factor of two for 10, but another order can reverse its sign. r²SCAN has no unique form for spins that can tilt. On 60 random magnets with small cells, in the DFT code but with smearing, older PAW data and coarser k-meshes, the spin–orbit part in its multicollinear form, which we trust less, differed from the projected form's by a median of 21%, and had the other sign for 6. In the projected form, second variation came within 10% of self-consistent runs for 56 of the 58 of those that had both."}, "notes": ["In the calculated order, spins are opposed in all of the Cr–Ni pairs at 4.26 Å and in none of the Cr–Cr pairs at 6.01 Å. The real crystal's pattern can be another.", "The anisotropy is for 0 K, and includes the dipolar energy. We haven't tested the orbital moments against measurements.", "An element's sites are numbered as they come in the structure.", "The remaining notes are on the crystal's structure and ground state.", "r²SCAN puts the magnetic metals Cr, Fe and Co too low in energy beside many of their compounds, so one that has been made can seem unstable, most of all where that element is among its competing phases.", "r²SCAN can give a metal moments that are too large, or that the real one lacks, and can choose the wrong order."], "caution": "Some of these results are doubtful; see the notes after them.", "values": {"anisotropy_constant_MJ_per_m3": -0.041, "anisotropy_energy_meV_per_magnetic_atom": -0.014, "easy_plane_at_right_angles_to": "c", "direction_is_clear_of_the_k_point_error": false, "spin_magnetisation_T": 0.12, "orbital_moments_μB": {"spins along c": {"Ti": -0.003, "Cr": 0.007, "Ni": 0.031, "Rh2": -0.001}, "spins along a": {"Ti": -0.002, "Cr": 0.007, "Ni": 0.03, "Rh2": -0.002}}}, "structure": {"cell": {"a": 4.252, "c": 6.041}, "sites": [["Ti", "2g", 0, 0.5, 0.251], ["Cr", "1a", 0, 0, 0], ["Ni", "1c", 0.5, 0.5, 0.5], ["Rh", "1b", 0.5, 0.5, 0], ["Rh", "1d", 0, 0, 0.5], ["Al", "2g", 0, 0.5, 0.7425]], "relaxed_in": "r²SCAN", "starting_structure": "a calculated one from the Open Quantum Materials Database"}, "ground_state": {"method": "r²SCAN", "program": "dft", "energy_above_hull_meV_per_atom": 26, "magnetic_order": "ferrimagnetic"}, "notes_on_the_results": {"notes": ["Spin–orbit coupling is added to the collinear state by second variation. In r²SCAN the spin moments within atomic spheres are Ti −0.29, Cr 2.27, Ni −0.55, Al −0.03 μB. The magnetic atoms are taken to be those of Cr and Ni.", "The spins come out lying in the plane at right angles to c. Along c they cost 0.0139 meV per magnetic atom more, so K = −0.041 MJ/m³, to within about 0.037 from the k-points and how they are summed. K is too near its error, so which direction is easier isn't settled.", "In meV per magnetic atom, the energy along a less that along c is made of −0.0090 from spin–orbit coupling in second variation with smearing, +0.0021 from removing the smearing and −0.0070 from the dipolar fields between the atoms (without a sample's shape). Half the change in each element's spin–orbit energy is Ti +0.0024, Cr +0.0052, Ni +0.0186, Rh −0.0346, Al +0.0004. That splits what two elements cause together equally between them, and would add up to the first part if second order were exact.", "Orbital moments are means over a site's atoms, projected on orthogonalised (Löwdin) atomic orbitals, in second variation, and positive where parallel to the atom's spin.", "The anisotropy field 2|K|/M would be 0.88 T, but no field, magnetic hardness or energy product is given as a value, since K's sign isn't settled.", "The elements' parts nearly cancel, so second variation may be far off a self-consistent result.", "The dipolar part is summed over the spin density of the run without spin–orbit coupling. It leaves out each atom's field on itself, taking an atom to be all the points that lie nearest to it. With touching spheres as the atoms, it would be −0.0069 meV per magnetic atom, in place of −0.0070.", "In its projected form, r²SCAN sees the spin density only along the direction that is being tested, so a tilt of the spins away from that direction has no exchange field.", "The finest k-mesh has 3,456 points. The directions' energies are summed on it by tetrahedra, which have no smearing but converge more slowly with the k-mesh. The density, the spin and orbital moments and the elements' shares have a Gaussian smearing of 0.1 eV. The PAW data and the cutoff, of 528 eV, are the defaults of the DFT code."]}, "run_times": {"this_property": ["r²SCAN single point (8 atoms, 432 k-points, spin-polarised): 39 s on 4 vCPUs (Intel Xeon).", "NumPy and SciPy, dipolar sum over the spin density: 9 s on 4 vCPUs (Intel Xeon).", "r²SCAN single point with force-theorem magnetic anisotropy, continued from the converged state (8 atoms, 432 k-points, 3,456-point k-mesh for the non-self-consistent bands, spin-polarised): 5.2 min on 4 vCPUs (Intel Xeon).", "Together these used 24 vCPU-minutes."]}}